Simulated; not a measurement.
{"formula": "PuSe2I2", "space_group": "P-1", "property": "relaxed structure and formation energy", "method": {"name": "r²SCAN+rVV10", "program": "dft", "known_error": "On compounds of Pa to Cm in our tests, with or without rVV10, it missed over 50 measured formation enthalpies by 0.07 to 0.08 eV per atom and 147 volumes by 2.2% on average."}, "notes": ["The values with spin–orbit coupling rest on a further run, with no atom moved and the spins started along c. All the others leave it out. With Pa to Cm we haven't tested the coupling's effect on the formation energy against measurement, and it can differ much between functionals and between programs.", "The hull is built from a list of measured and predicted phases of these elements, in the same method. Most of those were relaxed by a learned potential and then loosely by DFT, which in a few left the potential's cell as it was.", "In our tests the cohesive energies of Th to Cm missed by up to 1 eV per atom.", "The density takes Pu's mass number as 244.", "A label such as Se1 counts that element's sites, in the structure's order.", "Our list of phases has no other structure of this formula, so none was compared.", "A partly filled 5f shell has several states in r²SCAN, and a calculation can end in one that is up to 0.1 eV per atom above the lowest, with another gap and another ranking of the magnetic orders.", "The moments on plutonium are the spins alone, without the orbital moment, which opposes the spin and is usually as large or larger. The real moments on plutonium, and their order, may be quite different, or they may vanish. With five 5f electrons plutonium's real moment is about 1 μB at most, and with six it is zero, so a larger spin here doesn't mean a larger real moment.", "Plutonium has no stable isotope, so this crystal is radioactive.", "Its gap is called direct or indirect in the zone of the magnetic cell, which is twice as large as the crystal's primitive cell and folds its bands. r²SCAN puts the filled 5f levels of plutonium too high and the empty ones too low, so the real gap may be much wider than r²SCAN's, as it was by 1.5 to 2 eV in our tests of three dioxides.", "r²SCAN+rVV10 can choose the wrong magnetic order, or give one to a crystal that really has none."], "caution": "Some of these results are doubtful; see the notes after them.", "structure": {"cell": {"a": 7.63, "b": 7.654, "c": 7.866, "alpha": 86.72, "beta": 64.16, "gamma": 59.87}, "sites": [["Pu", "2i", 0.1483, 0.1409, 0.4975], ["Se", "2i", 0.1666, 0.9371, 0.1832], ["Se", "2i", 0.1873, 0.7671, 0.6314], ["I", "2i", 0.2833, 0.424, 0.2447], ["I", "2i", 0.3316, 0.2013, 0.7574]], "relaxed_in": "r²SCAN+rVV10", "before_relaxation": {"source": "a calculated one from the Open Quantum Materials Database", "space_group": "P-1", "cell": {"a": 7.676, "b": 7.684, "c": 8.719, "alpha": 88.62, "beta": 66.58, "gamma": 60.22}, "sites": [["Pu", "2i", 0.1476, 0.1464, 0.4998], ["Se", "2i", 0.1436, 0.9461, 0.2193], ["Se", "2i", 0.2035, 0.7637, 0.6028], ["I", "2i", 0.2552, 0.4243, 0.2609], ["I", "2i", 0.3477, 0.179, 0.7392]]}}, "values": {"formation_energy_eV_per_atom": -1.078, "energy_above_hull_meV_per_atom": 14, "cohesive_energy_eV_per_atom": 3.48, "band_gap_eV": 0.5, "gap_is_direct": true, "least_direct_gap_eV": 0.5, "density_g_per_cm3": 6.23, "volume_Å3_per_atom": 34.97, "magnetic_order": "antiferromagnetic", "kind_of_order_is_decided_in_this_method": true, "net_moment_μB_per_formula_unit": 0.0, "formation_energy_with_spin_orbit_eV_per_atom": -1.076, "band_gap_with_spin_orbit_eV": 0.46, "dimensions_of_bonding": 2, "is_polar": false, "nearest_neighbours_Å": {"Se–Se": 2.31, "Pu–Se": 2.91, "Pu–I": 3.1}, "neighbours": {"Pu": "4 Se at 2.91 Å and 4 I at 3.10 to 3.16 Å", "Se1": "1 Se at 2.31 Å and 2 Pu at 2.91 Å", "Se2": "1 Se at 2.31 Å and 2 Pu at 2.91 Å", "I1": "2 Pu at 3.11 and 3.16 Å (99° apart)", "I2": "2 Pu at 3.10 and 3.14 Å (98° apart)"}, "shortest_distances_of_other_pairs_Å": {"Pu–Pu": 3.82}, "lowest_mixture_of_other_formulas": [{"formula": "PuI3", "space_group": "Cmcm", "share_of_atoms": 0.533, "formation_energy_eV_per_atom": -1.414, "structure_is_from": "the Materials Project"}, {"formula": "Pu2Se5", "space_group": "P4_2/nmc", "share_of_atoms": 0.233, "formation_energy_eV_per_atom": -1.448, "structure_is_by_analogy": true}, {"formula": "Se", "share_of_atoms": 0.233}], "energy_above_that_mixture_meV_per_atom": 14}, "notes_on_the_results": {"notes": ["DFT reaches this structure both by itself and after a learned potential has taken the relaxation's first steps. No distortion of lower symmetry was looked for, except any that an order of spins or orbitals brings, so the crystal may be unstable against one.", "Through its 4 Se and 4 I, Pu shares a face with 1 Pu, and edges with 2 Pu.", "The strongest bonds, judged by their lengths, form layers, and the shortest contact between those is Se–I at 3.70 Å.", "The formation energy is relative to distorted δ-Pu (not its usual form, antiferromagnetic in r²SCAN+rVV10, unlike the real metal), trigonal Se and solid I₂.", "Spin–orbit coupling changes the gap by at most a third, and on average narrows the direct gaps by under a third of the least one, so the bands are taken not to be inverted by it. Its band edges weren't searched for again with spin–orbit coupling, so its gap with that may be too wide."]}, "run_times": {"relaxation_and_ground_state": ["The learned potential PET-OMat, first guess at the structure, which DFT may not use (10 atoms): 11 s on 4 vCPUs (AMD EPYC).", "r²SCAN+rVV10 single point, 30 runs (spin-polarised): from 33 s (10 atoms, 48 k-points, light settings) to 7.0 min (20 atoms, 24 k-points, light settings) on 16 vCPUs, summing to 60 min.", "r²SCAN+rVV10 relaxation, 7 runs (spin-polarised): from 83 s (10 atoms, 3×3×3 k-mesh, 2 steps) to 15 min (10 atoms, 48 k-points, 15 steps) on 16 vCPUs (Intel Xeon), summing to 38 min.", "r²SCAN+rVV10 single point with band energies, 4 runs (20 atoms, spin-polarised): from 2.5 min (24 k-points, bands at 9 k-points) to 9.4 min (72 k-points, bands at 61 k-points) on 16 vCPUs (Intel Xeon), summing to 24 min.", "r²SCAN+rVV10+SOC single point with band energies (20 atoms, 24 k-points, bands at 9 k-points): 40 min on 32 vCPUs (Intel Xeon).", "Together these used 54 vCPU-hours."]}}